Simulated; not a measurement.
{"formula": "PaPt3", "space_group": "P6_3/mmc", "property": "phonon-limited electrical resistivity", "method": {"name": "Harmonic phonons and their coupling to the electrons by linear response in r²SCAN, without spin–orbit coupling, and then the Boltzmann equation, whose result our own script scales to the converged plasma energy", "program": "dft", "known_error": "In our tests it gave 0.35 to 1.6 times the measured resistivities of 37 compounds, and typically 0.85 times, but no crystal in those tests has f electrons among its bands."}, "notes": ["The mesh of phonons stands for a supercell 11 Å wide. The electrons' smearing of 0.4 eV, with which the phonons were calculated, can hide a weak charge-density wave. For the sums over the Fermi surface, the phonons and their coupling were interpolated onto a much denser mesh.", "The resistivity that is given without an axis is the inverse of the conductivity's mean over directions, the mean free path is a mean too, and the plasma energy a root mean square.", "In our tests on 20 superconductors, λ in r²SCAN was typically 1.5 times the value inferred from experiment.", "The remaining notes are on the crystal's structure and ground state.", "Few compounds of Pa have been made, so a missing competing phase is likelier than usual.", "DFT can miss strong correlation in the 5f bands of protactinium, so the real states at the Fermi level may be quite different."], "caution": "Some of these results are doubtful; see the notes after them.", "structure": {"cell": {"a": 5.716, "c": 5.084}, "sites": [["Pa", "2c", "1/3", "2/3", 0.25], ["Pt", "6h", 0.8347, 0.6694, 0.25]], "relaxed_in": "r²SCAN", "starting_structure": "a calculated one from the Materials Project"}, "values": {"resistivity_300K_microohm_cm": 26, "resistivity_by_axis_300K_microohm_cm": {"a": 24, "c": 33}, "resistivity_rise_300K_percent_per_K": 0.34, "resistivity_77K_microohm_cm": 5.5, "resistivity_of_8nm_wire_along_best_of_three_axes_300K_microohm_cm": 47, "current_weighted_mean_free_path_300K_nm": 9.4, "drude_lifetime_300K_fs": 16, "electronic_thermal_conductivity_by_wiedemann_franz_300K_W_per_m_K": 28, "plasma_energy_eV": 3.4, "plasma_energy_by_axis_eV": {"a": 3.6, "c": 3.0}, "root_mean_square_fermi_speed_1e6_m_per_s": 0.42, "states_of_both_spins_at_fermi_level_per_eV_per_atom": 0.45, "electron_phonon_coupling_lambda": 0.29, "transport_electron_phonon_coupling": 0.28, "phonon_energy_below_which_half_of_the_transport_coupling_lies_meV": 9.4, "phonon_energy_below_which_half_of_the_resistivity_at_77K_lies_meV": 9.0}, "ground_state": {"method": "r²SCAN", "program": "dft", "energy_above_hull_meV_per_atom": 0, "magnetic_order": "none"}, "notes_on_the_results": {"notes": ["In μΩ cm, the resistivity is 1207 times the transport coupling, λ_tr, over the square of the plasma energy in eV, times 0.99 for how fully 300 K excites the phonons, and times 0.92 for the rest: the current favours the states that scatter least, and the bands change within kT of the Fermi level. The rise with temperature and the value at 77 K are by Ziman's formula, which at 77 K lay 10 to 80% above the full Boltzmann equation in our tests.", "The wire is a square one along a, the best of three directions at right angles, whose walls scatter every electron diffusely. Wires in other directions may differ: in our two tests on cubic metals, they gave up to 7% more in NiAl, and about twice as much in ReO₃.", "The mean free path isn't scaled to the converged plasma energy, and its convergence with the mesh for the Fermi surface wasn't checked. With an eighth of the points on the mesh for the Fermi surface, the resistivity comes out within 1%, and the wire's differs by under 1%. The full mesh's density of states is within 3% of the converged one. The phonons' own mesh wasn't refined. At q = (0, 0, 0.5) and q = (0.5, 0, 0.5) in the reciprocal axes of the cell that is given, where a distortion would double the primitive cell, the phonons are merely interpolated, so an instability there could be missed.", "r²SCAN treats the f electrons of Pa as ordinary band electrons, which is wrong where they are nearly localised. Their repulsion, which is left out, makes them heavier and scatters the carriers, so the real resistivity may be several times higher. Spin–orbit coupling is left out, which may matter with Pa and Pt.", "The remaining notes are on the crystal's structure and ground state.", "Only estimates put some other structures of this formula higher, so one may still be lower. They rest on stored DFT results in the DFT code's r²SCAN."]}, "run_times": {"this_property": ["r²SCAN single point, 2 runs (8 atoms): 4 s (80 k-points) and 8 s (810 k-points) on 4 vCPUs.", "r²SCAN relaxation (8 atoms, 392 k-points, 2 steps): 16 s on 4 vCPUs (Intel Xeon Platinum 8488C).", "r²SCAN DFPT electron–phonon coupling with its ground state, Boltzmann resistivity and Eliashberg equations (8 atoms, 324 k-points, 12-point q-mesh, 6,144-point fine k- and q-mesh): 12 min on 60 vCPUs (Intel Xeon).", "Together these used 12 vCPU-hours."]}}